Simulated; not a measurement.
{"formula": "KVBrCl6", "space_group": "C2", "property": "effective masses", "method": {"name": "r²SCAN+rVV10 without spin–orbit coupling or phonons, as the bare bands' conductivity masses, averaged over each edge's carriers at 300 K", "program": "The DFT code and BoltzTraP2 26.3.1"}, "notes": ["A carrier's mass is the harmonic mean over directions.", "The distance to the next band is the least at one k-point, among the states within 0.1 eV of the edge.", "A density-of-states mass is that of one band with both spins which would hold as many carriers.", "The moments are held in their order, which a real crystal may have lost at 300 K. Another order, even of nearly the same energy, can halve or double a heavy mass.", "Values are capped at 50 mₑ. A heavier mass is only rough, and the interpolation's noise can make it far too light.", "Coordinates of k are in the reciprocal axes of the conventional cell.", "The remaining notes are on the crystal's structure and ground state.", "Without a U, the gap in r²SCAN+rVV10 of a compound with moments on an open d shell can be several times too narrow.", "r²SCAN+rVV10 can choose the wrong magnetic order, or give one to a crystal that really has none."], "caution": "Some of these results are doubtful; see the notes after them.", "values": {"electron_mass_mₑ": 17, "electron_masses_by_direction_mₑ": {"at 11° from a": 8.0, "at 11° from the normal to the ab plane": 26, "along b": "over 50"}, "electron_density_of_states_mass_mₑ": 8.3, "effective_density_of_conduction_states_at_300_K_per_cm3": 6e+20, "conduction_bottom_at": "zone-boundary point k = (0, 1, 0)", "distance_to_the_next_conduction_band_of_its_spin_eV": 0.1, "distance_to_the_conduction_bottom_of_the_other_spin_eV": 0.73, "hole_mass_mₑ": 14, "hole_masses_by_direction_mₑ": {"at 12° from the normal to the ab plane": 9.6, "at 12° from a": 13, "along b": 28}, "hole_density_of_states_mass_mₑ": 5.5, "effective_density_of_valence_states_at_300_K_per_cm3": 3.2e+20, "valence_top_at": "zone-boundary point k = (0, 0, 0.5)", "distance_to_the_next_valence_band_of_its_spin_eV": 0.56, "distance_to_the_valence_top_of_the_other_spin_eV": 0.62}, "structure": {"cell": {"a": 7.44, "b": 13.056, "c": 5.814, "beta": 113.3}, "sites": [["K", "2a", 0, 0, 0], ["V", "2a", 0, 0.6563, 0], ["Br", "2b", 0, 0.2986, 0.5], ["Cl", "4c", 0.1503, 0.8014, 0.3146], ["Cl", "4c", 0.1725, 0.5399, 0.283], ["Cl", "4c", 0.2386, 0.6909, 0.8746]], "relaxed_in": "r²SCAN+rVV10", "starting_structure": "a calculated one from the Alexandria database"}, "ground_state": {"method": "r²SCAN+rVV10", "program": "dft", "energy_above_hull_meV_per_atom": 56, "magnetic_order": "ferromagnetic", "kind_of_order_is_decided_in_this_method": false}, "notes_on_the_results": {"notes": ["Electrons, whose edge lies at the zone-boundary point k = (0, 1, 0): 8.04 mₑ at 11° from a, 25.5 at 11° from the normal to the ab plane and 60 along b, with a harmonic mean of 16.7. Their density-of-states mass, that of one band with both spins which would hold as many carriers as all their valleys do, is 8.30 mₑ. At the edge's own wavevector, the next band of its spin lies 0.37 eV higher. Among the states within 0.1 eV of the edge, that vertical distance falls to about 0.10 eV. The other spin's edge lies about 0.73 eV higher.", "The gap of these bands, 0.68 eV, is well under HSE06's, 2.35, but HSE06 can overstate the gaps of such compounds, so either may be the nearer.", "The remaining notes are on the crystal's structure and ground state.", "The magnetic order is undecided, since the lowest states are too close to rank with confidence."], "on_the_method": {"known_error": "We have no test on magnets or on bands as narrow as its electrons' and holes', whose masses depend strongly on the functional, and whose real carriers often hop as small polarons."}}, "run_times": {"this_property": ["r²SCAN+rVV10 single point with band energies, 4 runs (9 atoms, 160 k-points, spin-polarised): from 22 s (bands at 69 k-points) to 66 s (bands at 320 k-points) on 16 vCPUs (Intel Xeon), summing to 2.9 min.", "BoltzTraP2, band interpolation and Boltzmann transport (9 atoms, 3 bands, 225 irreducible k-points): 4 s on 4 vCPUs (AMD EPYC).", "Together these used 47 vCPU-minutes."]}}